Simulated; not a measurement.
{"formula": "Rb2LiPuBr5", "space_group": "Cmc2_1", "property": "magnetic ordering temperature, exchange couplings and magnons", "method": {"name": "r²SCAN+U (U = 1 eV on Pu) fit to collinear orders' energies, with a classical Monte Carlo", "program": "The DFT code and UppASD 6.0.2", "known_error": "Our tests had too few crystals with such spins to give its error."}, "notes": ["These values belong to the calculated collinear order, which may well not be the real one, and another order would have others.", "The couplings are from the energies of collinear orders, with the relaxed crystal held. 10 runs were made, in cells of up to 36 atoms. The k-meshes have 20 to 40 points.", "The Curie–Weiss temperature is much rougher than an ordering temperature, and can have the wrong sign where couplings compete.", "With the same couplings, quantum spins S would have mean-field and Curie–Weiss temperatures (S + 1)/S times as large as these classical ones.", "With a U the couplings and magnons may still be too strong. Classical spins order too low, which can hide that in the temperature.", "The remaining notes are on the crystal's structure and ground state.", "In our tests, r²SCAN+U put plutonium's dihalides, Pu₂Cl₅ and Pu₂Br₅ 40 to 110 meV per atom below mixtures of the metal and the trihalide. That is doubtful, since a study of the phase diagram of Pu and PuCl₃ found no lower chloride (Los Alamos report LADC-5728).", "The ground state's two gaps alone don't show whether spin–orbit coupling has inverted the bands.", "With spin–orbit coupling a gap in r²SCAN+U is usually too narrow, unless the bands are inverted, so it needn't be nearer the real one than the gap without.", "r²SCAN+U can choose the wrong magnetic order, or give one to a crystal that really has none."], "caution": "Some of these results are doubtful; see the notes after them.", "structure": {"cell": {"a": 4.519, "b": 19.402, "c": 14.247}, "sites": [["Rb", "4a", 0, 0.1064, 0], ["Rb", "4a", 0, 0.128, 0.3544], ["Li", "4a", 0, 0.452, 0.2558], ["Pu", "4a", 0, 0.1977, 0.6595], ["Br", "4a", 0, 0.0409, 0.6703], ["Br", "4a", 0, 0.2919, 0.0169], ["Br", "4a", 0, 0.3169, 0.3047], ["Br", "4a", 0, 0.3506, 0.6747], ["Br", "4a", 0, 0.5058, 0.4106]], "relaxed_in": "r²SCAN+U (U = 1 eV on Pu)", "starting_structure": "a calculated one from the Alexandria database"}, "values": {"curie_temperature_K": null}, "ground_state": {"method": "r²SCAN+U", "program": "dft", "energy_above_hull_meV_per_atom": 0, "magnetic_order": "ferromagnetic", "kind_of_order_is_decided_in_this_method": false}, "notes_on_the_results": {"notes": ["Because of the f moments of Pu, none of the figures below is given as a value.", "They are fitted to E = −Σ J e·e over pairs of unit vectors, so a positive J favours parallel spins. There are 3 couplings, out to 10.0 Å, which take in those of longer bonds. The fit has no separate term for one bond within that reach, at 9.04 Å, so its coupling is either missing or taken in by others. The model lacks a coupling between spins two steps apart along a row of neighbours, at 9.0 Å, which no order in a merely doubled cell can show. The fit misses the energies by 0.01 meV per spin, where those energies span 18 meV per spin. The spins are Pu 6.0 μB, by the orders' net moments. Spin–orbit coupling is left out, and the functional describes the f moments of Pu badly, so what follows may be far from the truth.", "The chief couplings in meV, each with the first atom's number of such neighbours: Pu–Pu +8.8 (2 at 4.52 Å), +0.09 (4 at 7.74 Å), +0.02 (4 at 9.96 Å).", "All of one atom's couplings add up to: Pu +18.0 meV.", "In the model this order is stable against every small turn, so no spiral, canting or other order lies lower. But the coupling that the model lacks, two steps along a row, can turn such an order into a spiral, and usually lowers the ordering temperature. So a spiral isn't ruled out for the crystal.", "In a classical Monte Carlo (UppASD) it orders at 14 K, against 70 K in mean field. Its couplings of over a twentieth of the strongest join the spins only into chains. The Monte Carlo's figure then rests on what little holds the order together, and on the shape of the sample that was simulated, so it isn't given as a value. Whether and where the real crystal orders would also depend on quantum fluctuations and on the anisotropy, which is left out. The Curie–Weiss temperature is +70 K for these classical spins.", "Magnons, by UppASD's linear spin-wave theory without anisotropy: their band is 12 meV wide, and the stiffness D of ħω = Dq² is 6.5 meV Å², the geometric mean of three principal values that run from 1.5 to 60. That is an exchange stiffness A of 0.05 pJ/m.", "The remaining notes are on the crystal's structure and ground state.", "The lowest calculated mixture of competing phases rests on the fitted energy of Pu, with which that metal's compounds can be off by 1 eV for each of its atoms. Alloys and other metal-rich compounds of Pu are left out in r²SCAN+U, and one of them might lower the mixture.", "The ground state's moments on plutonium are the spins alone, without the orbital moments that spin–orbit coupling brings. The real moments on plutonium, and their order, may be quite different, or they may vanish.", "The magnetic order is undecided, since the lowest states are too close to rank with confidence."]}, "run_times": {"this_property": ["r²SCAN+U single point, 10 runs (spin-polarised): from 54 s (18 atoms, 40 k-points) to 10 min (36 atoms, 20 k-points) on 16 vCPUs, summing to 31 min.", "UppASD, classical Heisenberg Monte Carlo temperature scan with the model's ground state and spin waves (2 spins and 10 couplings per cell, supercells of some thousands of spins): 18 s on 16 vCPUs (Intel Xeon).", "Together these used 8.4 vCPU-hours."]}}